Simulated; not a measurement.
{"formula": "SnGe2Te3", "space_group": "P-3m1", "property": "Mössbauer parameters", "of": {"nucleus": "119Sn"}, "method": {"name": "r²SCAN+rVV10", "program": "dft", "known_error": "In our tests its isomer shifts missed 27 measured ones by 0.12 mm/s on average, and its splittings were typically a quarter off, and too large for tin(II)."}, "notes": ["The parameters are for atoms at rest. Velocities are for the γ ray of 23.87 keV. The splitting has the sign of eQVzz, for the excited level's tabulated quadrupole moment Q of −132 mb (Stone, IAEA, INDC(NDS)-0833, 2021).", "The isomer shift is against CaSnO₃ or SnO₂, from the density at the nucleus by a straight line that is fitted to the measured shifts of 27 sites. How well it ranks similar crystals hasn't been tested.", "Spin–orbit coupling is left out, which can move the gradients at and beside Sn and Te. In our tests it moved some heavy elements' by next to nothing, and Bi's in Bi₂Se₃ by over half."], "caution": "The crystal's structure or ground state is in some doubt; see the notes after the results.", "structure": {"cell": {"a": 4.282, "c": 10.522}, "sites": [["Sn", "1a", 0, 0, 0], ["Ge", "2d", "1/3", "2/3", 0.3409], ["Te", "1b", 0, 0, 0.5], ["Te", "2d", "1/3", "2/3", 0.8185]], "relaxed_in": "r²SCAN+rVV10", "starting_structure": "a calculated one from the Open Quantum Materials Database"}, "values": {"sites": {"Sn": {"isomer_shift_mm_per_s": 3.4, "quadrupole_splitting_mm_per_s": 0.07, "Vzz_1e21_V_per_m2": -0.85, "asymmetry": 0, "Vzz_axis": "along c"}}}, "ground_state": {"method": "r²SCAN+rVV10", "program": "dft", "energy_above_hull_meV_per_atom": 36, "magnetic_order": "none"}, "notes_on_the_results": {"notes": ["By Löwdin's projections, Sn's valence shell holds 1.85 s and 2.02 p electrons, of which the p orbital along the axis of Vzz holds 0.68 electrons, and the two across it 0.67 each on average. These counts move charge from anions to cations, so they compare only between sites with like neighbours, and to about 0.03 electron. In our tests an imbalance of under 0.2 electron followed the gradient poorly. In a few test crystals an s electron was worth about +3.6 mm/s of shift, and a p electron −0.4.", "The remaining notes are on the crystal's structure and ground state.", "In r²SCAN+rVV10, a gap as narrow as this crystal's is often half the real one, or less."]}, "run_times": {"this_property": ["r²SCAN+rVV10 single point with electric field gradients (6 atoms, 243 k-points): 10 s on 4 vCPUs (AMD EPYC).", "r²SCAN+rVV10 single point (6 atoms, 243 k-points): 14 s on 4 vCPUs (AMD EPYC).", "Together these used 96 vCPU-seconds."]}}